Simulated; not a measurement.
{"fragment": "NH3", "formula": "H3N", "covered_by": "F*, 16 in the cell, or 14.6 a nm²", "face": "Ir(211)", "about": "Part of a network of reactions for the thermal atomic layer deposition of Ir on itself. The slab was cut from the crystal at rev-vdW-DF2's lattice (a = 3.859 Å), and is 8.5 Å thick, with its lowest 50% of atoms held. It has (111) terraces three atoms wide, between (100) steps. In rev-vdW-DF2's tests of this slab with Cl, CO and an adatom, a finer k-mesh than the energies' moved an energy of adsorption by up to 0.008 eV (0.4%), a wider cell (where the site was the same) by 0.009 eV (0.5%), and more held layers by 0.02 eV (1.2%), where the percentages are of those energies' mean size.", "method": "Plane-wave PAW DFT in our DFT code. rev-vdW-DF2 made the structures and vibrations, from starts that learned potentials proposed, and r²SCAN+rVV10, optB88-vdW and RPBE are single points on those structures. optB88-vdW is close kin to rev-vdW-DF2, so their agreement shows little. RPBE has no dispersion, so it binds large fragments too weakly, to the slab and to each other. A star marks what is adsorbed. Energies are electronic, with no zero-point energy unless they say so. PET-MAD ran with D3 dispersion. The slab is Ir72, with its lowest 36 atoms held, in a cell of 1.09 nm² by 22.5 Å, with a dipole correction. Its k-mesh is 2×2 shifted for structures and 3×3 shifted for energies, which are extrapolated from a Gaussian smearing of 0.2 eV. Each energy had a search for lower electronic states. rev-vdW-DF2's also tested for a magnet, and the other methods have spin only where it found one. In a bond or a structure the slab's atoms are marked (s) and the layer's (l), and z is from the slab's highest atom under the layer alone. Atoms count as bonded within 1.22 times the sum of their covalent radii plus 0.1 Å, and hollows of different stacking aren't told apart. Wavenumbers are with the slab held still, so by the reduced mass the stretch of a bond to one of its atoms is too low, by up to about half where that atom is much the lighter. The layer is held still too, so the stretch of a heavy atom's bond to one of its light atoms can be several times too low. The layer's copies are spectators, and whatever the equation names is added to them. Every structure has that same count, which stay whole on the slab but are arranged anew, and its energy is taken against the layer alone, as its own search arranged it, which needn't be the lowest way. What is added can squeeze the spectators into the rest of a small cell, which can cost more than on a wide face at this coverage. Only a metal atom that is added, bare or in a complex, may bond to spectators, and not if one of its ligands is their like. Any other bond to one counts as another species, and so as another step. Whether such a layer would form, or last at a process's temperature, isn't tested here.", "the_layer_alone_in_rev-vdW-DF2": {"copies_by_their_bonds": {"F to 2 Ir": 10, "F to 1 Ir": 6}}, "known_errors": ["Against 9 binding energies of H, O and small molecules on Ru, Rh and Ir, derived from measurements, the mean absolute error was 0.33 eV (29% of the mean size) in rev-vdW-DF2, 0.49 (43%) in r²SCAN+rVV10, 0.33 (29%) in optB88-vdW and 0.29 (25%) in RPBE. In rev-vdW-DF2, all of them were too strong. RPBE's error is mostly that of NH₃ and two alkanes, which it binds too weakly or not at all. In rev-vdW-DF2, 7 differences between them of over 0.2 eV (0.61 on average) were 25% off, and 100% had the right sign. So rev-vdW-DF2 missed our pass mark (0.2 eV and 25%, with differences under 50% off and 85% right in sign). Trends between faces are barely tested. No measured case had a halogen, a precursor or a large ligand, or was on Mo or a compound.", "That check is of clean faces. Among spectators only two values were checked, water's binding among O on Ru and CO's barrier to burning among O on Rh (with 0.44 of a layer, against the measured 0.5), and the mean absolute error was 0.18 eV (20% of the mean size) in rev-vdW-DF2, 0.33 (37%) in r²SCAN+rVV10, 0.18 (21%) in optB88-vdW and 0.27 (30%) in RPBE. These are too few for a pass.", "A lower arrangement may exist. A fragment that is no step's reactant has seldom had such a start.", "Of 161 random states and tops on covered faces, a search twice as long from another seed found one lower by over 0.1 eV for 29 (18%), by 1.12 eV at most, and only a higher one for 25. It found one for 1 of the 2 that had none.", "In 14 random cases with no spin in the narrower cells, VASP's r²SCAN+rVV10 gave the saddles' heights over their two ends within 0.008 eV of this program's on average (1.0% of their mean size), and 0.04 eV at worst."], "search": "The learned potential PET-MAD relaxed 68 starts, and then 32 changes to the lowest. Another learned potential relaxed the lowest again. DFT relaxed 3 of the proposed structures.", "reaction": "NH3(g) → NH3*", "its_energy_eV": {"covered": {"rev-vdW-DF2": -2.81, "r²SCAN+rVV10": -2.69, "optB88-vdW": -2.77, "RPBE": -2.17, "range": "0.64 eV, 25% of their mean size (0.12 eV without RPBE)", "signs": "agree"}, "clean": {"rev-vdW-DF2": -1.46, "r²SCAN+rVV10": -1.63, "optB88-vdW": -1.43, "RPBE": -0.95}}, "rise_from_the_clean_face_eV": {"rev-vdW-DF2": -1.35, "r²SCAN+rVV10": -1.06, "optB88-vdW": -1.34, "RPBE": -1.22, "range": "0.29 eV, 23% of their mean size (0.29 eV without RPBE)", "signs": "agree"}, "in_rev-vdW-DF2": {"bonded": "N to 1 Ir", "bonded_on_the_clean_face": "N to 1 Ir", "bonds_to_the_slab_Å": {"N1–Ir(s)": [2.11]}, "own_bonds_Å": {"N1–H2": 1.03, "N1–H3": 1.03, "N1–H4": 1.03}, "bader_charge_e": 0.4, "bader_charges_e": {"N1": -0.99, "H2": 0.47, "H3": 0.47, "H4": 0.45}, "work_function_eV": {"the_layer_alone": 7.88, "with_it": 7.87}, "wavenumbers_cm-1": "245 293 309 452 875 905 1325 1550 1564 3196 3277 3360", "to_the_nearest_spectators_Å": ["H3–F(l) 1.81", "H2–F(l) 1.88", "H4–F(l) 2.16"], "structure_Å": "N1 0.00 0.00 1.27; H2 0.73 -0.66 1.59; H3 0.07 0.88 1.80; H4 -0.93 -0.40 1.42; Ir(s) 0.37 0.43 -0.77; F(l) 0.46 2.66 1.82; F(l) 2.20 -1.69 1.05; F(l) -2.82 -1.44 1.60"}, "run_times": ["a search for a fragment's layers with the learned potential PET-MAD (98 atoms): 3,313 s on 16 vCPUs (AMD EPYC).", "anneals by molecular dynamics, and relaxations with a learned potential, and not DFT (88 atoms): 56 s on one shared H100.", "relaxations with a learned potential, and not DFT, 2 runs (88 to 92 atoms): 1 s each on one shared H100.", "rev-vdW-DF2 relaxation of a slab in our DFT code, 7 runs (88 to 92 atoms): 73 to 155 s each on 16 vCPUs (AMD EPYC, Intel Xeon).", "rev-vdW-DF2 single point on a slab in our DFT code, with a search for lower electronic states, 4 runs (88 to 92 atoms): 28 to 853 s each on 16 vCPUs (AMD EPYC, Intel Xeon).", "a search for a fragment's poses with the learned potential PET-MAD (76 atoms): 95 s on 16 vCPUs (AMD EPYC).", "a search for a fragment's poses among spectators with the learned potential PET-MAD (92 atoms): 279 s on 16 vCPUs (Intel Xeon).", "r²SCAN+rVV10 single point on a slab in our DFT code, with a search for lower electronic states, 2 runs (88 to 92 atoms): 252 to 272 s each on 16 vCPUs (AMD EPYC, Intel Xeon).", "optB88-vdW single point on a slab in our DFT code, with a search for lower electronic states, 2 runs (88 to 92 atoms): 50 to 197 s each on 16 vCPUs (AMD EPYC, Intel Xeon).", "RPBE single point on a slab in our DFT code, with a search for lower electronic states, 2 runs (88 to 92 atoms): 54 to 56 s each on 16 vCPUs (AMD EPYC).", "rev-vdW-DF2 force constants of an adsorbate by finite differences in our DFT code (92 atoms): 573 s on 16 vCPUs (AMD EPYC)."]}